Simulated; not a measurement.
{"formula": "LiBC", "space_group": "P6_3/mmc", "property": "vacancy", "of": {"defect": "Li vacancy", "charge": 0}, "method": {"name": "r²SCAN supercell, relaxed in a fixed cell", "program": "dft", "known_error": "In 25 pure metals the vacancy's energy was 0.3 eV from the measured one on average and up to 1.1 eV off, and five vacancies other than O's in compounds with a gap were 0.2 to 1.1 eV too low; no alloy or metallic compound was checked, and of magnetic compounds only two oxides, whose O vacancies were 0.3 and 0.9 eV too high."}, "notes": ["It is in a supercell of 120 atoms that repeats every 10.1 Å.", "In the compound the chemical potential of Li is at most its element's, and wherever it is lower, the vacancy costs less by as much.", "This functional tends to spread holes that may really be localised, with a distortion and a deep level, and no starting structure was made to localise a single one.", "Only the neutral defect was calculated, though in a crystal with a gap a charged one may cost less."], "caution": "Some of these results are doubtful; see the notes after them.", "values": {"formation_energy_with_its_atom_put_in_its_element_eV": 1.94, "the_same_with_no_atom_moved_eV": 2.13, "element_as": "bcc Li (space group Im-3m)", "change_of_net_moment_muB": null}, "structure": {"cell": {"a": 2.74, "c": 7.003}, "sites": [["Li", "2a", 0, 0, 0], ["B", "2c", "1/3", "2/3", 0.25], ["C", "2d", "1/3", "2/3", 0.75]], "relaxed_in": "r²SCAN", "starting_structure": "a calculated one from the Materials Project"}, "ground_state": {"method": "r²SCAN", "program": "dft", "energy_above_hull_meV_per_atom": 0, "magnetic_order": "none"}, "notes_on_the_results": {"notes": ["Relaxing moves the nearest atoms: 6 B by under 0.01 Å; 6 C by 0.04 Å outwards; 6 Li by 0.08 Å inwards.", "It has no moment in this cell, where both spins share an odd number of electrons equally, though a lone vacancy would have at least one unpaired. The crystal's gap in r²SCAN is 1.09 eV, and the vacancy leaves 1.0 holes in the valence band or near it. Electrons or holes crowd the band of so small a cell, and an estimate of that, 0.10 eV, has been taken off the energy. Even so, the vacancy's energy can lie 0.5 eV from a lone one's.", "A learned potential (PET-OMat) gave DFT its first guess, and found no other low minimum by pushing the atoms around this vacancy.", "The remaining notes are on the crystal's structure and ground state.", "At its size, the gap in r²SCAN is typically 20 to 40% too narrow, by our tests, and can be under half the real one."]}, "run_times": {"this_property": ["The learned potential PET-OMat, relaxations of a supercell with a vacancy (119 atoms, 1 defect position): 68 s on 16 vCPUs (AMD EPYC).", "r²SCAN relaxation in a fixed cell, 2 runs (8 k-points, 4 steps): 16 s (119 atoms) and 16 s (120 atoms) on 16 vCPUs (AMD EPYC).", "r²SCAN single point, 4 runs (119 atoms): from 12 s (8 k-points) to 26 s (3×3×3 k-mesh) on 16 vCPUs (AMD EPYC), summing to 86 s.", "r²SCAN single point, 2 runs (6 atoms): 5 s (160 k-points) and 11 s (540 k-points) on 4 vCPUs (AMD EPYC).", "Together these used 51 vCPU-minutes.", "Its runs, timed or not, include those on the perfect crystal, but not any shared ones behind its element's energy."]}}